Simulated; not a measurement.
{"formula": "TmZn12", "space_group": "I4/mmm", "property": "optical response and colour of a metal", "method": {"name": "r²SCAN", "program": "our DFT code", "known_error": "In our tests on 21 metals, its reflectance near 633 nm missed the measured one by 4 percentage points in the median, but by 19 to 28 in copper, TiN and AuAl₂, and in an earlier test by 38 in VN."}, "notes": ["The spectrum is that of independent particles, without local fields or spin–orbit coupling. The free electrons' damping isn't calculated, but taken as 0.1 eV. The transitions between bands are smeared by 0.1 eV, and their lifetimes, which would smooth peaks and dips, are left out.", "A reflectance is a flat surface's at normal incidence, and the colour is that of its mirror reflection in daylight. They and ε are means over polarisations. The film is free-standing and has that mean ε, and the sunlight is AM1.5G. The sphere is far smaller than the wavelength, and a value for a range is a mean over photon energy. The dip is the lowest clear local minimum from 390 to 750 nm, and its place is only rough.", "The 4f electrons of Tm are held in the core, so every transition from or to them is missing.", "The lowest plasmon is taken as the first energy at which ε₁ rises through zero with an ε₂ under 2, or under 5 if that zero is sharp. The strongest peak of energy loss can lie far higher. Over 8 eV ε₁ often grazes zero, so the plasmon can be many eV wide, and another zero could have counted. Its energy hasn't been tested against measurement.", "The remaining notes are on the crystal's structure and ground state.", "Tm is calculated as trivalent, with its 4f electrons held in the core, so their moment and levels are left out. Its PAW file is pslibrary's, regenerated with an added f projector that was set by agreement with VASP."], "structure": {"cell": {"a": 8.716, "c": 5.112}, "sites": [["Tm", "2a", 0, 0, 0], ["Zn", "8f", 0.25, 0.25, 0.25], ["Zn", "8i", 0.3538, 0, 0], ["Zn", "8j", 0.2835, 0.5, 0]], "relaxed_in": "r²SCAN", "starting_structure": "a calculated one from the Materials Project"}, "values": {"unscreened_plasma_energy_of_free_electrons_eV": 5.96, "least_unscreened_plasma_energy_over_polarisations_eV": 5.2, "polarisation_of_plasmon_and_onset": "along c", "lowest_plasmon_eV": 12.4, "interband_onset_eV": null, "reflectance_percent": {"450 nm": 72, "550 nm": 66, "633 nm": 61, "650 nm": 60}, "permittivity_at_633_nm": {"ε1": 3.0, "ε2": 34}, "dip_in_reflectance": {"wavelength_nm": 660, "reflectance_percent": 60}, "interband_ε2": {"0.5 eV": 60, "0.75 eV": 55, "1 eV": 49, "1.25 eV": 33, "1.5 eV": 31, "2 eV": 35, "3 eV": 19, "5 eV": 4.4}, "colour_CIELAB": {"L*": 85, "a*": -2, "b*": -5, "C*": 5}, "sunlight_absorbed_by_an_opaque_piece_percent": 31, "daylight_through_a_10_nm_film_percent": 10, "width_of_hyperbolic_range_eV": 0.0, "absorption_of_a_small_sphere_in_water_um2_per_um3": {"400 to 700 nm": 7.9, "700 to 1350 nm": 3.8}, "mean_interband_ε2_from_800_to_2500_nm": 45}, "ground_state": {"method": "r²SCAN", "program": "our DFT code", "energy_above_hull_meV_per_atom": 0, "magnetic_order_without_4f_moments": "none"}, "notes_on_the_results": {"notes": ["The free electrons' plasma energy is 5.96 eV (5.2 across c and 7.2 along c). The plasmon is given for light polarised along c, where the crystal conducts best. That polarisation's ε₁ first rises through zero at 2.01 eV, but with an ε₂ of 26 that is too damped to count as a plasmon. The lowest zero that is sharp, or has little loss, is the plasmon at 12.40 eV.", "Up to 8 eV, the mean ε₂ of the transitions between bands has a local peak of 39 at 2.2 eV. For light polarised along c, the ε₂ of the transitions between bands is already over 1 at 0.3 eV, the lowest energy that is looked at, so no onset is given. A clear window, in which it stays under 1 just above the plasmon, is looked for only where the plasmon lies under 5 eV.", "At 633 nm, by axis, ε is 5.2 + 39i across c and −1.4 + 25i along c. Depending on the polarisation, it reflects 62% across c and 58% along c, a contrast of 4 points.", "The absorption of a small sphere of it in water has no strong, clear peak between 0.5 and 5 eV, but rises to 64 μm² per μm³ by 5 eV. The sphere's plasmon needs ε₁ near −3.5 and a small ε₂.", "From 1.64 eV to 2.01 eV, ε₁ is negative for one polarisation and positive for another, and that is the widest of several such stretches. But to count as hyperbolic it has to be larger in size than ε₂ in both, and no such range is 0.05 eV wide. Within that stretch it comes nearest at 1.88 eV, where ε is 5.6 + 35i across c and −4.1 + 24i along c."]}, "run_times": {"this_property": ["Our DFT code, r²SCAN single point with independent-particle optics (13 atoms, 320 k-points, 65 empty bands): 40 min on 4 vCPUs (AMD EPYC)."]}}